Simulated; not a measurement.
{"formula": "Cu2Ti3Sb(PO4)6", "space_group": "R3", "property": "magnetic ground state among collinear orders", "method": {"name": "r²SCAN+U (U = 3 eV on Cu and 1.4 eV on Ti)", "program": "dft", "known_error": "It can choose the wrong order, or give one to a crystal that really has none, and on three antiferromagnets of divalent Cu in our tests, r²SCAN with a U made the strongest coupling 1.3 to 1.9 times the measured one. Its competing phases and elements may have used any of our builds. Put on one zero, their energies agreed within 0.13 meV per atom in nine of ten, but about one magnetic run in fifty ended in another state."}, "notes": ["The moments are spins alone, and a site's is that within a sphere whose radius is about 0.4 of its atom's shortest bond.", "A label such as Ti1 counts that element's sites, in the structure's order.", "The values with spin–orbit coupling rest on a further run, with no atom moved and the spins started along c. All the others leave it out.", "A U can give moments to a compound with one d electron that really has none, as it does the metal SrVO₃, and VO₂, whose ions really pair."], "caution": "Some of these results are doubtful; see the notes after them.", "structure": {"cell": {"a": 8.604, "c": 21.22}, "sites": [["Cu", "3a", 0, 0, 0.0007], ["Cu", "3a", 0, 0, 0.4932], ["Ti", "3a", 0, 0, 0.1354], ["Ti", "3a", 0, 0, 0.3496], ["Ti", "3a", 0, 0, 0.6357], ["Sb", "3a", 0, 0, 0.8518], ["P", "9b", 0.0002, 0.7088, 0.2425], ["P", "9b", 0.0463, 0.3736, 0.4094], ["O", "9b", -0.0068, 0.8082, 0.3012], ["O", "9b", 0.0102, 0.805, 0.1823], ["O", "9b", -0.0109, 0.1773, 0.6858], ["O", "9b", 0.0199, 0.1841, 0.4102], ["O", "9b", 0.0332, 0.8445, 0.9126], ["O", "9b", 0.1533, 0.461, 0.4713], ["O", "9b", 0.1673, 0.4654, 0.7415], ["O", "9b", 0.1574, 0.6723, 0.2446]], "relaxed_in": "r²SCAN+U (U = 3 eV on Cu and 1.4 eV on Ti)", "starting_structure": "a calculated one from the Materials Project"}, "values": {"magnetic_order": "ferromagnetic", "kind_of_order_is_decided_in_this_method": false, "net_moment_μB_per_formula_unit": 1.0, "magnetisation_T": 0.026, "site_moments_μB": {"Ti1": 0.68, "Ti2": 0.05}, "with_spin_orbit": {"sizes_of_spin_moments_μB": {"Ti": {"from": 0.0, "to": 0.68}}, "net_spin_moment_μB_per_formula_unit": 1.0}, "without_it_on_the_same_k_points": {"sizes_of_spin_moments_μB": {"Ti": {"from": 0.0, "to": 0.68}}, "net_spin_moment_μB_per_formula_unit": 1.0}, "list_of_orders": [{"order": "parallel spins", "energy_meV_per_magnetic_atom": 0}, {"order": "spins opposed in 2/3 of the Ti1–Ti1 pairs at 8.60 Å and 1/3 at 8.64 Å", "energy_meV_per_magnetic_atom": 0.1}, {"order": "spins opposed in 2/3 of the Ti1–Ti1 pairs at 8.60 Å and 2/3 at 8.64 Å", "energy_meV_per_magnetic_atom": 0.1}, {"order": "spins opposed in none of the Ti1–Ti1 pairs at 8.60 Å and all at 8.64 Å", "energy_meV_per_magnetic_atom": 0.1}]}, "ground_state": {"method": "r²SCAN+U", "program": "dft", "energy_above_hull_meV_per_atom": 43}, "notes_on_the_results": {"notes": ["By their coarse meshes of k-points, the list's energies can be several meV off.", "The magnetic order is undecided, since the lowest states are too close to rank with confidence. One of them has opposed spins and no net moment, and the values are for another. The spins lie 8.6 Å or more apart and hardly couple, so they would be paramagnetic at all but the lowest temperatures.", "This is the lowest state found from five collinear starts. The list's distances and energies, per magnetic atom, are from rougher runs with fewer k-points, on the structure relaxed from parallel spins. With the full k-points, and relaxed only where that promised a gain, the best other state lies 0.1 meV per magnetic atom higher. The list leaves out the state without moments, which lies at +665. The atoms that count as magnetic here are 1/3 of the Ti.", "The electrons with a U may settle in several states, and this is the lowest that a search found in this cell."]}}